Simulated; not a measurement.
{"material": "amorphous SiTiO₄ on InGaP₂", "family": "amorphous insulators on silicon, germanium and other cubic channels", "design": {"channel": "InGaP2", "host": "Si", "guest": "Ti", "share": 0.5, "nitrogen": 0}, "what": "one cell of amorphous SiTiO₄", "formula": "Ti18O72Si18", "method": "Quenched from the melt with the learned potential PET-MAD, which also gave the vibrations, and relaxed with its cell in r²SCAN (our DFT code). The gap with vibrations is from one snapshot, so its difference from the gap at rest is noisy. A gap is at Γ. It passes over one filled level for every 20 anions, and up to as many empty ones that are spread over fewer than ten atoms. The optical permittivity is from r²SCAN in VASP.", "check_against_measurements": {"summary": "This method failed its check, against internal photoemission from one group on 12 channels and photoemission from seven groups on silicon. Between channels, a change in the insulator's conduction edge over the channel's valence edge was 0.68 eV off (root mean square), where 0.5 was allowed and predicting no change gives 0.70. A change of insulator was 0.69 eV off for electrons, against 0.64, and 0.87 for holes, against 0.92. Without silica, both were about twice as far off as predicting no change. Against internal photoemission, the conduction edges of insulators other than silica lay 0.5 eV too low on silicon, on average, and 0.5 eV too high on germanium. Barriers for holes were 0.7 eV too high on average, and Al₂O₃'s and HfO₂'s on silicon 0.9 to 2.3 eV too high. Nine of the alloy channels weren't compared, SiGe among them. The channel's gap, which the barrier for electrons subtracts, is unchecked, as are the density, the permittivity and the bonds.", "properties": {}}, "caveats": ["By our own rule, a cell is partly crystallised if its cations' strongest Bragg peak is over half a perfect crystal's. Glassy ones have 0.15 to 0.4 of it, and some lie between.", "The hybrid's gaps of these glasses can miss those of real films by about 2 eV either way. Silica's is 9.9 eV against a measured 8.9 (Afanas'ev and Stesmans, 2000)."], "quench_ps": 13.8, "partly_crystallised": false, "density_g_cm3": 2.476, "optical_permittivity_zz": 2.861, "gap_ev": {"r2scan": 4.051, "hse06": 5.19, "dielectric_dependent_pbe0": 7.117, "dielectric_dependent_pbe0_with_vibrations": 6.755}, "cations": {"Si": {"anions_around": 4.0, "median_bond_angstrom": 1.62}, "Ti": {"anions_around": 4.5, "median_bond_angstrom": 1.832}}, "largest_force_left_ev_angstrom": 0.042, "structure_from_learned_potential": {"lattice_angstrom": [[11.881, 0.0, 0.0], [0.0, 11.881, 0.0], [0.0, 0.0, 11.881]], "sites_fractional": [["Ti", 0.2138, 0.2459, 0.1596], ["Si", 0.722, 0.9736, 0.2848], ["Ti", 0.2128, 0.047, 0.0094], ["O", 0.1464, 0.6084, 0.4223], ["Si", 0.888, 0.0205, 0.671], ["O", 0.1074, 0.5796, 0.1799], ["Si", 0.6892, 0.5258, 0.9212], ["O", 0.1822, 0.9146, 0.5043], ["O", 0.5362, 0.5385, 0.2249], ["O", 0.0686, 0.2908, 0.134], ["O", 0.4661, 0.847, 0.9678], ["Ti", 0.3937, 0.3913, 0.5212], ["O", 0.4781, 0.3899, 0.6471], ["O", 0.2391, 0.8937, 0.9686], ["O", 0.8279, 0.8983, 0.6882], ["O", 0.6146, 0.2175, 0.7893], ["O", 0.1486, 0.082, 0.1319], ["O", 0.794, 0.5886, 0.8604], ["Si", 0.5783, 0.6836, 0.491], ["Ti", 0.3284, 0.7715, 0.9456], ["Si", 0.6559, 0.5035, 0.1707], ["Si", 0.5187, 0.2074, 0.3311], ["O", 0.8747, 0.2753, 0.2424], ["O", 0.3449, 0.1197, 0.5655], ["Ti", 0.7335, 0.2303, 0.187], ["O", 0.4331, 0.0909, 0.7751], ["O", 0.5324, 0.0097, 0.5877], ["Si", 0.5923, 0.8723, 0.9116], ["Ti", 0.2639, 0.1949, 0.4573], ["O", 0.0157, 0.9671, 0.3707], ["O", 0.5237, 0.1547, 0.9776], ["O", 0.88, 0.8241, 0.466], ["O", 0.3786, 0.7066, 0.8118], ["O", 0.6563, 0.8657, 0.0332], ["O", 0.6082, 0.7783, 0.8138], ["Ti", 0.0862, 0.4112, 0.6353], ["O", 0.7246, 0.3936, 0.9209], ["Ti", 0.2462, 0.5463, 0.1374], ["O", 0.4931, 0.2131, 0.1948], ["Ti", 0.5348, 0.9537, 0.4447], ["Ti", 0.8329, 0.5419, 0.7191], ["O", 0.1866, 0.5302, 0.6272], ["O", 0.4002, 0.8817, 0.4552], ["O", 0.2875, 0.6494, 0.0244], ["O", 0.2523, 0.2207, 0.3019], ["Ti", 0.5378, 0.8742, 0.1341], ["Ti", 0.6179, 0.331, 0.6841], ["O", 0.641, 0.2547, 0.56], ["O", 0.4845, 0.0815, 0.3734], ["O", 0.5746, 0.5455, 0.8466], ["O", 0.8081, 0.6688, 0.6365], ["Ti", 0.0361, 0.61, 0.3182], ["O", 0.3232, 0.1655, 0.0557], ["O", 0.9034, 0.604, 0.4027], ["O", 0.6804, 0.602, 0.4561], ["O", 0.9375, 0.0787, 0.782], ["O", 0.6531, 0.226, 0.3431], ["O", 0.6113, 0.9947, 0.8555], ["O", 0.0942, 0.2807, 0.7188], ["O", 0.7834, 0.2198, 0.0419], ["O", 0.1304, 0.1279, 0.4712], ["Si", 0.4526, 0.1343, 0.091], ["O", 0.4911, 0.684, 0.388], ["O", 0.6656, 0.3693, 0.1632], ["Si", 0.2981, 0.858, 0.5453], ["Ti", 0.0264, 0.1954, 0.8242], ["Si", 0.4565, 0.6417, 0.2631], ["O", 0.3505, 0.5304, 0.4835], ["O", 0.0092, 0.7598, 0.2898], ["O", 0.667, 0.5651, 0.0492], ["O", 0.5277, 0.6494, 0.6131], ["O", 0.3412, 0.9201, 0.6609], ["O", 0.0232, 0.3765, 0.5028], ["Si", 0.2385, 0.601, 0.5232], ["Ti", 0.7364, 0.1563, 0.4895], ["Si", 0.9621, 0.3615, 0.1728], ["O", 0.7532, 0.5542, 0.2518], ["O", 0.7888, 0.0967, 0.6195], ["O", 0.7151, 0.0738, 0.1959], ["O", 0.2776, 0.7256, 0.5623], ["O", 0.8331, 0.899, 0.2664], ["O", 0.3294, 0.5973, 0.2553], ["O", 0.4537, 0.0032, 0.1283], ["O", 0.4432, 0.2954, 0.4069], ["O", 0.6073, 0.8957, 0.2767], ["O", 0.2544, 0.3271, 0.5354], ["Si", 0.4125, 0.0381, 0.6506], ["Si", 0.0799, 0.0024, 0.4847], ["Si", 0.5481, 0.1162, 0.8486], ["Ti", 0.7846, 0.8032, 0.5784], ["O", 0.7917, 0.4191, 0.4293], ["O", 0.2646, 0.3927, 0.1284], ["O", 0.9721, 0.4848, 0.7049], ["O", 0.9262, 0.2918, 0.8868], ["O", 0.8942, 0.4127, 0.067], ["O", 0.4676, 0.7477, 0.1767], ["Si", 0.7822, 0.5485, 0.3847], ["Si", 0.9369, 0.8592, 0.3452], ["O", 0.9955, 0.0016, 0.5895], ["O", 0.7304, 0.436, 0.6845], ["Si", 0.8312, 0.3286, 0.9754], ["O", 0.704, 0.0138, 0.4171], ["Ti", 0.5164, 0.6641, 0.7662], ["Ti", 0.9165, 0.3405, 0.4019], ["O", 0.6338, 0.8102, 0.5091], ["O", 0.9866, 0.439, 0.2834], ["O", 0.135, 0.1266, 0.9058], ["O", 0.8715, 0.2006, 0.4451]]}, "structure_after_r2scan": {"lattice_angstrom": [[12.048, 0.136, -0.107], [0.136, 11.785, 0.02], [-0.107, 0.02, 11.9]], "sites_fractional": [["Ti", 0.2173, 0.2476, 0.1613], ["Si", 0.7202, 0.9706, 0.2861], ["Ti", 0.2155, 0.0472, 0.0107], ["O", 0.1452, 0.6048, 0.4228], ["Si", 0.8967, 0.0169, 0.6701], ["O", 0.1091, 0.5794, 0.1821], ["Si", 0.6834, 0.5233, 0.921], ["O", 0.188, 0.9249, 0.4922], ["O", 0.5346, 0.5351, 0.2244], ["O", 0.0715, 0.288, 0.135], ["O", 0.463, 0.8444, 0.9685], ["Ti", 0.3957, 0.3909, 0.5167], ["O", 0.4797, 0.3849, 0.6443], ["O", 0.2399, 0.8938, 0.9659], ["O", 0.8374, 0.8955, 0.6898], ["O", 0.613, 0.2131, 0.7877], ["O", 0.1566, 0.0778, 0.1349], ["O", 0.7847, 0.5887, 0.8624], ["Si", 0.5819, 0.6842, 0.4918], ["Ti", 0.3276, 0.7694, 0.945], ["Si", 0.6534, 0.5036, 0.1704], ["Si", 0.5232, 0.2116, 0.3285], ["O", 0.8802, 0.2703, 0.2424], ["O", 0.3427, 0.12, 0.5598], ["Ti", 0.7393, 0.2281, 0.1878], ["O", 0.43, 0.0939, 0.7713], ["O", 0.531, 0.0096, 0.589], ["Si", 0.5865, 0.8678, 0.914], ["Ti", 0.2523, 0.1947, 0.4579], ["O", 0.0082, 0.9691, 0.3714], ["O", 0.5176, 0.159, 0.9742], ["O", 0.8818, 0.822, 0.4685], ["O", 0.3771, 0.7064, 0.8111], ["O", 0.6513, 0.8596, 0.0358], ["O", 0.6039, 0.7733, 0.817], ["Ti", 0.0802, 0.4201, 0.642], ["O", 0.7233, 0.3907, 0.9226], ["Ti", 0.2468, 0.5486, 0.1413], ["O", 0.4933, 0.2163, 0.1926], ["Ti", 0.5353, 0.9548, 0.4462], ["Ti", 0.8264, 0.5421, 0.7231], ["O", 0.1834, 0.534, 0.6296], ["O", 0.4027, 0.8826, 0.4533], ["O", 0.2889, 0.6484, 0.0269], ["O", 0.2577, 0.218, 0.3039], ["Ti", 0.536, 0.872, 0.1355], ["Ti", 0.6185, 0.3281, 0.6826], ["O", 0.6457, 0.2537, 0.5587], ["O", 0.4907, 0.0858, 0.3734], ["O", 0.5699, 0.5404, 0.8445], ["O", 0.8039, 0.6689, 0.6368], ["Ti", 0.0357, 0.6083, 0.3183], ["O", 0.3222, 0.169, 0.0561], ["O", 0.9028, 0.6027, 0.3989], ["O", 0.6849, 0.6034, 0.4572], ["O", 0.9465, 0.0787, 0.7795], ["O", 0.6568, 0.2253, 0.341], ["O", 0.6029, 0.9914, 0.8587], ["O", 0.0955, 0.2867, 0.7223], ["O", 0.7874, 0.2159, 0.0433], ["O", 0.1171, 0.1361, 0.4696], ["Si", 0.4521, 0.138, 0.089], ["O", 0.494, 0.6815, 0.3889], ["O", 0.6703, 0.3685, 0.164], ["Si", 0.2995, 0.8615, 0.539], ["Ti", 0.0276, 0.1987, 0.8242], ["Si", 0.4566, 0.6399, 0.2647], ["O", 0.3497, 0.5338, 0.4896], ["O", 0.0099, 0.7599, 0.2921], ["O", 0.6593, 0.5638, 0.0478], ["O", 0.5308, 0.6504, 0.612], ["O", 0.3416, 0.9212, 0.6565], ["O", 0.0186, 0.3821, 0.5096], ["Si", 0.2361, 0.6024, 0.5254], ["Ti", 0.7409, 0.1561, 0.4868], ["Si", 0.964, 0.3567, 0.1741], ["O", 0.7485, 0.5588, 0.2499], ["O", 0.7971, 0.0934, 0.6155], ["O", 0.7157, 0.072, 0.1967], ["O", 0.2729, 0.7299, 0.5583], ["O", 0.8296, 0.893, 0.2679], ["O", 0.3308, 0.5978, 0.2589], ["O", 0.4556, 0.0057, 0.1259], ["O", 0.4539, 0.3069, 0.4], ["O", 0.6071, 0.8953, 0.2765], ["O", 0.2573, 0.3301, 0.5278], ["Si", 0.4114, 0.0387, 0.6476], ["Si", 0.0779, 0.0057, 0.4818], ["Si", 0.5432, 0.1163, 0.8473], ["Ti", 0.7861, 0.8058, 0.5787], ["O", 0.7926, 0.4178, 0.4227], ["O", 0.2652, 0.3928, 0.1321], ["O", 0.9683, 0.4917, 0.7141], ["O", 0.9231, 0.2919, 0.8858], ["O", 0.894, 0.4092, 0.0684], ["O", 0.4656, 0.7468, 0.1787], ["Si", 0.7825, 0.5501, 0.3819], ["Si", 0.9348, 0.8579, 0.3479], ["O", 0.0032, 0.995, 0.5911], ["O", 0.7288, 0.4346, 0.6862], ["Si", 0.8312, 0.3256, 0.9767], ["O", 0.7059, 0.0112, 0.4182], ["Ti", 0.5128, 0.6626, 0.7647], ["Ti", 0.9188, 0.3399, 0.4032], ["O", 0.6344, 0.8121, 0.5087], ["O", 0.9884, 0.4354, 0.2838], ["O", 0.1353, 0.1336, 0.9114], ["O", 0.8742, 0.2001, 0.4444]]}, "run_times": ["r²SCAN and HSE06 on the channel's crystal in our DFT code (8 atoms): 85 s on 16 vCPUs (Intel Xeon).", "melt, quench and vibrations of the glass with PET-MAD, 6 runs (108 atoms): 1,523 to 1,794 s each on 4 vCPUs (AMD EPYC).", "r²SCAN relaxation of the glass in our DFT code, 6 runs (108 atoms): 120 to 545 s each on 16 vCPUs (AMD EPYC, Intel Xeon).", "levels of the glass in our DFT code, once with HSE06 and twice with dielectric-dependent PBE0, 6 runs (108 atoms): 301 to 599 s each on 16 vCPUs (AMD EPYC, Intel Xeon).", "melt and quench of the insulator on the channel with PET-MAD, 10 runs (238 atoms): 766 to 1,601 s each on 16 vCPUs (AMD EPYC, Intel Xeon).", "r²SCAN relaxation of the stack in our DFT code, 10 runs (238 atoms): 201 to 669 s each on 16 vCPUs (AMD EPYC, Intel Xeon)."]}